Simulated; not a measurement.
{"material": "amorphous Si₀.₉Ga₀.₁O₁.₄₂N₀.₃₅ on 4H-SiC", "family": "amorphous insulators on GaN and silicon carbide", "design": {"channel": "4H-SiC", "host": "Si", "guest": "Ga", "share": 0.1, "nitrogen": 0.2}, "what": "one periodic stack of amorphous Si₀.₉Ga₀.₁O₁.₄₂N₀.₃₅ and 4H-SiC(0001), with two interfaces", "formula": "Ga4C120H24N16O66Si156", "method": "Quenched from the melt with the learned potential PET-MAD, and partly relaxed in r²SCAN with the channel's inner planes held. The barriers use this stack's line-up, HSE06 edges for the channel, and dielectric-dependent PBE0 edges for the vibrating glass. The channel is two mirrored halves, whose backs are capped with hydrogen and face each other across a gap.", "check_against_measurements": {"summary": "Barriers for holes were compared with 18 photoemission values from three groups, mostly of simple oxides on GaN. A change of insulator within one group's values was 0.63 eV off, against 1.03 eV for predicting no change, but among the metal oxides alone it was hardly better than predicting no change. Barriers for electrons failed the same check (1.6 eV off, no better than no change), and oxynitrides, the interface's own dipole and the other properties are unchecked.", "properties": {"barrier for holes": {"bar": "missed, with an error in a change of 0.63 eV, where 0.5 was allowed and predicting no change gives 1.03", "least_change_taken_as_resolved": "0.65 eV"}}, "failed": {"barrier for electrons": "an error in a change of 1.63 eV, against a bar of 0.50 and 1.60 for predicting no change"}}, "known_limit": "Against 12 measured cases on GaN and SiC, ten of this method's conduction edges were within about 0.8 eV, as often high as low. MgO's was about 3 eV too low, and that of an oxide of Al and Ti 1.5 eV too high. So a change in the barrier for electrons between insulators was no better than predicting none.", "caveats": ["By our own rule, a cell is partly crystallised if its cations' strongest Bragg peak is over half a perfect crystal's. Glassy ones have 0.15 to 0.4 of it, and some lie between.", "The hybrid's gaps of these glasses can miss those of real films by about 2 eV either way. Silica's is 9.9 eV against a measured 8.9 (Afanas'ev and Stesmans, 2000), and MgO's barriers on GaN are 2.3 eV for holes and 0.1 for electrons, against a measured 1.2 and 2.8 (Supardan and colleagues, 2019)."], "against_photoemission": "This very pair wasn't compared. In the check's SiO₂ on 4H-SiC, the insulator's conduction edge over the channel's valence edge is 0.13 eV above one group's measured value, and the barrier for holes is 0.88 eV above one group's measured value. Nitrogen moves the valence edge, and this design may miss by another amount.", "quench_ps": 13.8, "partly_crystallised": false, "strongest_bragg_peak_of_the_cations": 0.279, "barriers_ev": {"electrons": 3.358, "holes": 0.893}, "r2scan_gap_at_one_k_point_ev": 0.534, "largest_force_left_ev_angstrom": 0.068, "structure_from_learned_potential": {"lattice_angstrom": [[9.228, 5.328, 0.0], [-9.228, 5.328, 0.0], [0.0, 0.0, 46.643]], "sites_fractional": [["Si", 0.0009, 0.5005, 0.5881], ["Si", 0.16, 0.8323, 0.5863], ["Si", 0.9996, 0.0014, 0.5864], ["Si", 0.1713, 0.3357, 0.5882], ["Si", 0.3371, 0.6693, 0.5868], ["Si", 0.3333, 0.1727, 0.5861], ["Si", 0.5026, 0.5042, 0.5859], ["Si", 0.6621, 0.844, 0.5868], ["Si", 0.4942, 0.005, 0.5869], ["Si", 0.6626, 0.335, 0.5887], ["Si", 0.8249, 0.6696, 0.5867], ["Si", 0.8359, 0.1776, 0.5898], ["C", 0.1672, 0.6685, 0.5752], ["C", 0.3271, 0.0005, 0.5739], ["C", 0.1654, 0.1683, 0.5739], ["C", 0.3341, 0.5023, 0.574], ["C", 0.4957, 0.8393, 0.5732], ["C", 0.5004, 0.3368, 0.5729], ["C", 0.6638, 0.6748, 0.5731], ["C", 0.8338, 0.0075, 0.5756], ["C", 0.6653, 0.1686, 0.5752], ["C", 0.8318, 0.5021, 0.5756], ["C", 0.996, 0.8323, 0.5733], ["C", 0.0029, 0.3363, 0.5746], ["Si", 0.1667, 0.6668, 0.5336], ["Si", 0.3321, 0.9998, 0.5331], ["Si", 0.1664, 0.1672, 0.5333], ["Si", 0.3332, 0.5001, 0.5333], ["Si", 0.4992, 0.8345, 0.533], ["Si", 0.5004, 0.334, 0.533], ["Si", 0.6662, 0.6682, 0.533], ["Si", 0.8334, 0.0019, 0.534], ["Si", 0.6667, 0.1669, 0.534], ["Si", 0.8327, 0.4998, 0.5341], ["Si", 0.9994, 0.8328, 0.5329], ["Si", 0.0003, 0.3334, 0.5338], ["C", 0.1667, 0.5, 0.5202], ["C", 0.3333, 0.8333, 0.5202], ["C", 0.1667, 1.0, 0.5202], ["C", 0.3333, 0.3333, 0.5202], ["C", 0.5, 0.6667, 0.5202], ["C", 0.5, 0.1667, 0.5202], ["C", 0.6667, 0.5, 0.5202], ["C", 0.8333, 0.8333, 0.5202], ["C", 0.6667, 1.0, 0.5202], ["C", 0.8333, 0.3333, 0.5202], ["C", 0.0, 0.6667, 0.5202], ["C", 0.0, 0.1667, 0.5202], ["Si", 0.1667, 0.5, 0.4796], ["Si", 0.3333, 0.8333, 0.4796], ["Si", 0.1667, 1.0, 0.4796], ["Si", 0.3333, 0.3333, 0.4796], ["Si", 0.5, 0.6667, 0.4796], ["Si", 0.5, 0.1667, 0.4796], ["Si", 0.6667, 0.5, 0.4796], ["Si", 0.8333, 0.8333, 0.4796], ["Si", 0.6667, 1.0, 0.4796], ["Si", 0.8333, 0.3333, 0.4796], ["Si", 0.0, 0.6667, 0.4796], ["Si", 0.0, 0.1667, 0.4796], ["C", 0.1667, 0.6667, 0.466], ["C", 0.3333, 0.0, 0.466], ["C", 0.1667, 0.1667, 0.466], ["C", 0.3333, 0.5, 0.466], ["C", 0.5, 0.8333, 0.466], ["C", 0.5, 0.3333, 0.466], ["C", 0.6667, 0.6667, 0.466], ["C", 0.8333, 0.0, 0.466], ["C", 0.6667, 0.1667, 0.466], ["C", 0.8333, 0.5, 0.466], ["C", 0.0, 0.8333, 0.466], ["C", 0.0, 0.3333, 0.466], ["Si", 0.1667, 0.6667, 0.4256], ["Si", 0.3333, 0.0, 0.4256], ["Si", 0.1667, 0.1667, 0.4256], ["Si", 0.3333, 0.5, 0.4256], ["Si", 0.5, 0.8333, 0.4256], ["Si", 0.5, 0.3333, 0.4256], ["Si", 0.6667, 0.6667, 0.4256], ["Si", 0.8333, 0.0, 0.4256], ["Si", 0.6667, 0.1667, 0.4256], ["Si", 0.8333, 0.5, 0.4256], ["Si", 0.0, 0.8333, 0.4256], ["Si", 0.0, 0.3333, 0.4256], ["C", 1.0, 0.5, 0.4122], ["C", 0.1667, 0.8333, 0.4122], ["C", 0.0, 0.0, 0.4122], ["C", 0.1667, 0.3333, 0.4122], ["C", 0.3333, 0.6667, 0.4122], ["C", 0.3333, 0.1667, 0.4122], ["C", 0.5, 0.5, 0.4122], ["C", 0.6667, 0.8333, 0.4122], ["C", 0.5, 1.0, 0.4122], ["C", 0.6667, 0.3333, 0.4122], ["C", 0.8333, 0.6667, 0.4122], ["C", 0.8333, 0.1667, 0.4122], ["Si", 1.0, 0.5, 0.3716], ["Si", 0.1667, 0.8333, 0.3716], ["Si", 0.0, 0.0, 0.3716], ["Si", 0.1667, 0.3333, 0.3716], ["Si", 0.3333, 0.6667, 0.3716], ["Si", 0.3333, 0.1667, 0.3716], ["Si", 0.5, 0.5, 0.3716], ["Si", 0.6667, 0.8333, 0.3716], ["Si", 0.5, 1.0, 0.3716], ["Si", 0.6667, 0.3333, 0.3716], ["Si", 0.8333, 0.6667, 0.3716], ["Si", 0.8333, 0.1667, 0.3716], ["C", 0.1667, 0.6667, 0.3581], ["C", 0.3333, 0.0, 0.3581], ["C", 0.1667, 0.1667, 0.3581], ["C", 0.3333, 0.5, 0.3581], ["C", 0.5, 0.8333, 0.3581], ["C", 0.5, 0.3333, 0.3581], ["C", 0.6667, 0.6667, 0.3581], ["C", 0.8333, 0.0, 0.3581], ["C", 0.6667, 0.1667, 0.3581], ["C", 0.8333, 0.5, 0.3581], ["C", 0.0, 0.8333, 0.3581], ["C", 0.0, 0.3333, 0.3581], ["H", 0.1667, 0.6667, 0.3351], ["H", 0.3333, 0.0, 0.3351], ["H", 0.1667, 0.1667, 0.3351], ["H", 0.3333, 0.5, 0.3351], ["H", 0.5, 0.8333, 0.3351], ["H", 0.5, 0.3333, 0.3351], ["H", 0.6667, 0.6667, 0.3351], ["H", 0.8333, 0.0, 0.3351], ["H", 0.6667, 0.1667, 0.3351], ["H", 0.8333, 0.5, 0.3351], ["H", 0.0, 0.8333, 0.3351], ["H", 0.0, 0.3333, 0.3351], ["Si", 0.0015, 0.5074, 0.0027], ["Si", 0.1698, 0.8439, 0.0041], ["Si", 0.9998, 0.0052, 0.9993], ["Si", 0.1651, 0.3347, 0.9998], ["Si", 0.3278, 0.6699, 0.998], ["Si", 0.3401, 0.1715, 0.9968], ["Si", 0.5026, 0.502, 0.0009], ["Si", 0.666, 0.8352, 0.9979], ["Si", 0.503, 0.0039, 0.0004], ["Si", 0.6728, 0.338, 0.0003], ["Si", 0.8319, 0.666, 0.9997], ["Si", 0.8352, 0.1705, 0.0006], ["C", 0.1693, 0.6733, 0.0151], ["C", 0.3391, 0.0092, 0.0138], ["C", 0.1713, 0.1694, 0.0121], ["C", 0.3329, 0.5035, 0.0115], ["C", 0.4989, 0.8333, 0.0119], ["C", 0.5025, 0.3345, 0.0126], ["C", 0.6679, 0.6707, 0.0127], ["C", 0.8317, 0.001, 0.013], ["C", 0.6692, 0.1701, 0.0133], ["C", 0.8331, 0.5032, 0.0151], ["C", 0.9967, 0.8368, 0.013], ["C", 0.0013, 0.3376, 0.014], ["Si", 0.1677, 0.6675, 0.0548], ["Si", 0.3349, 0.0028, 0.0542], ["Si", 0.1681, 0.167, 0.0534], ["Si", 0.3329, 0.5009, 0.0534], ["Si", 0.4997, 0.8329, 0.0534], ["Si", 0.4999, 0.3327, 0.0537], ["Si", 0.6672, 0.6678, 0.0537], ["Si", 0.8326, 0.9996, 0.0537], ["Si", 0.6674, 0.1675, 0.054], ["Si", 0.8329, 0.5004, 0.0548], ["Si", 0.9984, 0.8337, 0.054], ["Si", 0.0001, 0.3337, 0.0543], ["C", 0.1667, 0.5, 0.0674], ["C", 0.3333, 0.8333, 0.0674], ["C", 0.1667, 1.0, 0.0674], ["C", 0.3333, 0.3333, 0.0674], ["C", 0.5, 0.6667, 0.0674], ["C", 0.5, 0.1667, 0.0674], ["C", 0.6667, 0.5, 0.0674], ["C", 0.8333, 0.8333, 0.0674], ["C", 0.6667, 1.0, 0.0674], ["C", 0.8333, 0.3333, 0.0674], ["C", 0.0, 0.6667, 0.0674], ["C", 0.0, 0.1667, 0.0674], ["Si", 0.1667, 0.5, 0.108], ["Si", 0.3333, 0.8333, 0.108], ["Si", 0.1667, 1.0, 0.108], ["Si", 0.3333, 0.3333, 0.108], ["Si", 0.5, 0.6667, 0.108], ["Si", 0.5, 0.1667, 0.108], ["Si", 0.6667, 0.5, 0.108], ["Si", 0.8333, 0.8333, 0.108], ["Si", 0.6667, 1.0, 0.108], ["Si", 0.8333, 0.3333, 0.108], ["Si", 0.0, 0.6667, 0.108], ["Si", 0.0, 0.1667, 0.108], ["C", 0.1667, 0.6667, 0.1215], ["C", 0.3333, 0.0, 0.1215], ["C", 0.1667, 0.1667, 0.1215], ["C", 0.3333, 0.5, 0.1215], ["C", 0.5, 0.8333, 0.1215], ["C", 0.5, 0.3333, 0.1215], ["C", 0.6667, 0.6667, 0.1215], ["C", 0.8333, 0.0, 0.1215], ["C", 0.6667, 0.1667, 0.1215], ["C", 0.8333, 0.5, 0.1215], ["C", 0.0, 0.8333, 0.1215], ["C", 0.0, 0.3333, 0.1215], ["Si", 0.1667, 0.6667, 0.162], ["Si", 0.3333, 0.0, 0.162], ["Si", 0.1667, 0.1667, 0.162], ["Si", 0.3333, 0.5, 0.162], ["Si", 0.5, 0.8333, 0.162], ["Si", 0.5, 0.3333, 0.162], ["Si", 0.6667, 0.6667, 0.162], ["Si", 0.8333, 0.0, 0.162], ["Si", 0.6667, 0.1667, 0.162], ["Si", 0.8333, 0.5, 0.162], ["Si", 0.0, 0.8333, 0.162], ["Si", 0.0, 0.3333, 0.162], ["C", 1.0, 0.5, 0.1753], ["C", 0.1667, 0.8333, 0.1753], ["C", 0.0, 0.0, 0.1753], ["C", 0.1667, 0.3333, 0.1753], ["C", 0.3333, 0.6667, 0.1753], ["C", 0.3333, 0.1667, 0.1753], ["C", 0.5, 0.5, 0.1753], ["C", 0.6667, 0.8333, 0.1753], ["C", 0.5, 1.0, 0.1753], ["C", 0.6667, 0.3333, 0.1753], ["C", 0.8333, 0.6667, 0.1753], ["C", 0.8333, 0.1667, 0.1753], ["Si", 1.0, 0.5, 0.2159], ["Si", 0.1667, 0.8333, 0.2159], ["Si", 0.0, 0.0, 0.2159], ["Si", 0.1667, 0.3333, 0.2159], ["Si", 0.3333, 0.6667, 0.2159], ["Si", 0.3333, 0.1667, 0.2159], ["Si", 0.5, 0.5, 0.2159], ["Si", 0.6667, 0.8333, 0.2159], ["Si", 0.5, 1.0, 0.2159], ["Si", 0.6667, 0.3333, 0.2159], ["Si", 0.8333, 0.6667, 0.2159], ["Si", 0.8333, 0.1667, 0.2159], ["C", 0.1667, 0.6667, 0.2294], ["C", 0.3333, 0.0, 0.2294], ["C", 0.1667, 0.1667, 0.2294], ["C", 0.3333, 0.5, 0.2294], ["C", 0.5, 0.8333, 0.2294], ["C", 0.5, 0.3333, 0.2294], ["C", 0.6667, 0.6667, 0.2294], ["C", 0.8333, 0.0, 0.2294], ["C", 0.6667, 0.1667, 0.2294], ["C", 0.8333, 0.5, 0.2294], ["C", 0.0, 0.8333, 0.2294], ["C", 0.0, 0.3333, 0.2294], ["H", 0.1667, 0.6667, 0.2524], ["H", 0.3333, 0.0, 0.2524], ["H", 0.1667, 0.1667, 0.2524], ["H", 0.3333, 0.5, 0.2524], ["H", 0.5, 0.8333, 0.2524], ["H", 0.5, 0.3333, 0.2524], ["H", 0.6667, 0.6667, 0.2524], ["H", 0.8333, 0.0, 0.2524], ["H", 0.6667, 0.1667, 0.2524], ["H", 0.8333, 0.5, 0.2524], ["H", 0.0, 0.8333, 0.2524], ["H", 0.0, 0.3333, 0.2524], ["N", 0.2218, 0.4042, 0.7348], ["O", 0.3203, 0.4147, 0.6768], ["Si", 0.8366, 0.2435, 0.8451], ["Si", 0.2137, 0.075, 0.7409], ["O", 0.6606, 0.8309, 0.9622], ["O", 0.9487, 0.6529, 0.708], ["O", 0.5012, 0.979, 0.8579], ["O", 0.516, 0.0206, 0.966], ["Si", 0.9042, 0.0067, 0.7399], ["Si", 0.8949, 0.0643, 0.8931], ["O", 0.674, 0.5164, 0.6677], ["O", 0.8806, 0.5711, 0.8219], ["O", 0.8415, 0.139, 0.8701], ["O", 0.379, 0.2491, 0.8148], ["O", 0.8519, 0.8789, 0.8023], ["Si", 0.4024, 0.0214, 0.8758], ["N", 0.001, 0.5387, 0.9665], ["O", 0.638, 0.8654, 0.6211], ["Si", 0.5541, 0.0021, 0.8214], ["O", 0.9892, 0.1822, 0.9177], ["Si", 0.3154, 0.6204, 0.9268], ["N", 0.5095, 0.3647, 0.9143], ["Si", 0.3172, 0.3414, 0.8314], ["O", 0.7586, 0.9328, 0.9092], ["O", 0.3525, 0.4928, 0.9249], ["O", 0.8491, 0.211, 0.6248], ["Si", 0.9375, 0.3559, 0.6462], ["O", 0.8624, 0.8643, 0.7184], ["O", 0.2338, 0.1472, 0.909], ["O", 0.0107, 0.492, 0.623], ["O", 0.7443, 0.5702, 0.8687], ["O", 0.4987, 0.5134, 0.7211], ["O", 0.0102, 0.7626, 0.7817], ["Si", 0.6528, 0.6098, 0.6436], ["O", 0.9459, 0.158, 0.7242], ["Si", 0.7024, 0.3733, 0.7543], ["O", 0.1958, 0.3356, 0.6226], ["Si", 0.2311, 0.0885, 0.6874], ["Si", 0.0381, 0.5926, 0.9036], ["O", 0.9962, 0.0042, 0.8795], ["Si", 0.9971, 0.174, 0.9518], ["O", 0.4665, 0.0154, 0.6233], ["Si", 0.1829, 0.3061, 0.6574], ["O", 0.164, 0.5486, 0.908], ["O", 0.3477, 0.1807, 0.6208], ["O", 0.5835, 0.4185, 0.7643], ["Ga", 0.3085, 0.872, 0.6484], ["N", 0.8511, 0.4069, 0.6705], ["Ga", 0.7968, 0.1816, 0.7804], ["O", 0.5818, 0.8754, 0.8077], ["N", 0.6087, 0.6887, 0.7713], ["O", 0.6679, 0.2131, 0.7614], ["Ga", 0.5608, 0.4579, 0.8775], ["O", 0.3153, 0.0327, 0.6635], ["O", 0.9875, 0.4259, 0.7214], ["Si", 0.5024, 0.4977, 0.9326], ["Ga", 0.4642, 0.9412, 0.9322], ["Si", 0.3301, 0.3881, 0.7125], ["N", 0.3336, 0.0891, 0.764], ["Si", 0.8537, 0.5259, 0.8548], ["O", 0.9688, 0.8308, 0.6694], ["Si", 0.8882, 0.477, 0.7058], ["O", 0.1193, 0.7419, 0.9226], ["O", 0.1417, 0.3151, 0.9647], ["N", 0.8176, 0.6918, 0.6236], ["O", 0.511, 0.4961, 0.9664], ["O", 0.7015, 0.3569, 0.9649], ["Si", 0.6944, 0.8447, 0.7875], ["Si", 0.8394, 0.5034, 0.9519], ["Si", 0.3216, 0.0895, 0.7987], ["N", 0.638, 0.3139, 0.6248], ["O", 0.5243, 0.5162, 0.6205], ["Si", 0.9778, 0.8322, 0.6359], ["O", 0.4475, 0.4656, 0.8506], ["Si", 0.9687, 0.6016, 0.792], ["O", 0.6301, 0.6512, 0.9194], ["O", 0.2013, 0.2313, 0.8556], ["O", 0.0129, 0.6123, 0.8707], ["Si", 0.6879, 0.3763, 0.6595], ["O", 0.8742, 0.4979, 0.918], ["N", 0.994, 0.3016, 0.7741], ["O", 0.3585, 0.6801, 0.6221], ["O", 0.3584, 0.1773, 0.9604], ["O", 0.419, 0.0186, 0.8112], ["N", 0.0463, 0.0214, 0.7593], ["O", 0.7279, 0.4051, 0.72], ["O", 0.1334, 0.8209, 0.6242], ["Si", 0.5589, 0.547, 0.7531], ["N", 0.4698, 0.7835, 0.9169], ["Si", 0.1434, 0.7004, 0.9553], ["O", 0.9975, 0.0289, 0.9641], ["Si", 0.9764, 0.8168, 0.7045], ["O", 0.1754, 0.8516, 0.9693], ["N", 0.7216, 0.1476, 0.8186], ["Si", 0.5038, 0.7665, 0.6436], ["O", 0.1027, 0.5689, 0.797], ["O", 0.1492, 0.1434, 0.6651], ["N", 0.1475, 0.9488, 0.7113], ["O", 0.8555, 0.4902, 0.7691], ["O", 0.0052, 0.9815, 0.6211], ["Si", 0.0467, 0.328, 0.7382], ["Si", 0.47, 0.1669, 0.6399], ["O", 0.5862, 0.6966, 0.6606], ["Si", 0.0907, 0.4086, 0.8022], ["N", 0.3005, 0.2128, 0.7139], ["Si", 0.6352, 0.803, 0.9274], ["O", 0.4305, 0.8267, 0.6662], ["O", 0.261, 0.0193, 0.8645], ["O", 0.8224, 0.6408, 0.9642], ["O", 0.2417, 0.4095, 0.8108], ["N", 0.2887, 0.6727, 0.9608], ["O", 0.7873, 0.3518, 0.8601], ["O", 0.8546, 0.1731, 0.9654], ["N", 0.4388, 0.0714, 0.91], ["O", 0.7669, 0.9831, 0.7626], ["Si", 0.012, 0.9145, 0.7894], ["O", 0.1499, 0.9982, 0.811], ["Si", 0.1702, 0.1009, 0.8766], ["Si", 0.3851, 0.1908, 0.9254], ["O", 0.9955, 0.3453, 0.8318], ["O", 0.5437, 0.2322, 0.6714], ["O", 0.0487, 0.3309, 0.665]]}, "structure_after_r2scan": {"lattice_angstrom": [[9.228, 5.328, 0.0], [-9.228, 5.328, 0.0], [0.0, 0.0, 46.643]], "sites_fractional": [["Si", 0.0007, 0.4967, 0.5887], ["Si", 0.1598, 0.8297, 0.5867], ["Si", 0.999, 0.9976, 0.587], ["Si", 0.1706, 0.3315, 0.5888], ["Si", 0.3368, 0.666, 0.5872], ["Si", 0.3328, 0.1697, 0.5863], ["Si", 0.5023, 0.5007, 0.5861], ["Si", 0.6618, 0.8401, 0.5871], ["Si", 0.4938, 0.0016, 0.5871], ["Si", 0.6617, 0.3308, 0.589], ["Si", 0.8245, 0.6663, 0.5869], ["Si", 0.8352, 0.1734, 0.5896], ["C", 0.1669, 0.6656, 0.5755], ["C", 0.327, 0.9981, 0.5739], ["C", 0.1644, 0.1649, 0.574], ["C", 0.3333, 0.4987, 0.5743], ["C", 0.4955, 0.8362, 0.5733], ["C", 0.4998, 0.3339, 0.5729], ["C", 0.6632, 0.6715, 0.5731], ["C", 0.8335, 0.004, 0.5756], ["C", 0.6648, 0.1655, 0.575], ["C", 0.8319, 0.4992, 0.5758], ["C", 0.9958, 0.8297, 0.5733], ["C", 0.0028, 0.3333, 0.5746], ["Si", 0.1667, 0.6663, 0.534], ["Si", 0.3319, 0.9993, 0.5334], ["Si", 0.1662, 0.1666, 0.5336], ["Si", 0.3331, 0.4995, 0.5337], ["Si", 0.4991, 0.834, 0.5332], ["Si", 0.5003, 0.3335, 0.5333], ["Si", 0.666, 0.6678, 0.5332], ["Si", 0.8334, 0.0013, 0.5342], ["Si", 0.6665, 0.1662, 0.5341], ["Si", 0.8327, 0.4992, 0.5344], ["Si", 0.9993, 0.8325, 0.5332], ["Si", 0.0006, 0.333, 0.5341], ["C", 0.1667, 0.5, 0.5202], ["C", 0.3333, 0.8333, 0.5202], ["C", 0.1667, 1.0, 0.5202], ["C", 0.3333, 0.3333, 0.5202], ["C", 0.5, 0.6667, 0.5202], ["C", 0.5, 0.1667, 0.5202], ["C", 0.6667, 0.5, 0.5202], ["C", 0.8333, 0.8333, 0.5202], ["C", 0.6667, 1.0, 0.5202], ["C", 0.8333, 0.3333, 0.5202], ["C", 0.0, 0.6667, 0.5202], ["C", 0.0, 0.1667, 0.5202], ["Si", 0.1667, 0.5, 0.4796], ["Si", 0.3333, 0.8333, 0.4796], ["Si", 0.1667, 1.0, 0.4796], ["Si", 0.3333, 0.3333, 0.4796], ["Si", 0.5, 0.6667, 0.4796], ["Si", 0.5, 0.1667, 0.4796], ["Si", 0.6667, 0.5, 0.4796], ["Si", 0.8333, 0.8333, 0.4796], ["Si", 0.6667, 1.0, 0.4796], ["Si", 0.8333, 0.3333, 0.4796], ["Si", 0.0, 0.6667, 0.4796], ["Si", 0.0, 0.1667, 0.4796], ["C", 0.1667, 0.6667, 0.466], ["C", 0.3333, 0.0, 0.466], ["C", 0.1667, 0.1667, 0.466], ["C", 0.3333, 0.5, 0.466], ["C", 0.5, 0.8333, 0.466], ["C", 0.5, 0.3333, 0.466], ["C", 0.6667, 0.6667, 0.466], ["C", 0.8333, 0.0, 0.466], ["C", 0.6667, 0.1667, 0.466], ["C", 0.8333, 0.5, 0.466], ["C", 0.0, 0.8333, 0.466], ["C", 0.0, 0.3333, 0.466], ["Si", 0.1667, 0.6667, 0.4256], ["Si", 0.3333, 0.0, 0.4256], ["Si", 0.1667, 0.1667, 0.4256], ["Si", 0.3333, 0.5, 0.4256], ["Si", 0.5, 0.8333, 0.4256], ["Si", 0.5, 0.3333, 0.4256], ["Si", 0.6667, 0.6667, 0.4256], ["Si", 0.8333, 0.0, 0.4256], ["Si", 0.6667, 0.1667, 0.4256], ["Si", 0.8333, 0.5, 0.4256], ["Si", 0.0, 0.8333, 0.4256], ["Si", 0.0, 0.3333, 0.4256], ["C", 1.0, 0.5, 0.4122], ["C", 0.1667, 0.8333, 0.4122], ["C", 0.0, 0.0, 0.4122], ["C", 0.1667, 0.3333, 0.4122], ["C", 0.3333, 0.6667, 0.4122], ["C", 0.3333, 0.1667, 0.4122], ["C", 0.5, 0.5, 0.4122], ["C", 0.6667, 0.8333, 0.4122], ["C", 0.5, 1.0, 0.4122], ["C", 0.6667, 0.3333, 0.4122], ["C", 0.8333, 0.6667, 0.4122], ["C", 0.8333, 0.1667, 0.4122], ["Si", 1.0, 0.5, 0.3716], ["Si", 0.1667, 0.8333, 0.3716], ["Si", 0.0, 0.0, 0.3716], ["Si", 0.1667, 0.3333, 0.3716], ["Si", 0.3333, 0.6667, 0.3716], ["Si", 0.3333, 0.1667, 0.3716], ["Si", 0.5, 0.5, 0.3716], ["Si", 0.6667, 0.8333, 0.3716], ["Si", 0.5, 1.0, 0.3716], ["Si", 0.6667, 0.3333, 0.3716], ["Si", 0.8333, 0.6667, 0.3716], ["Si", 0.8333, 0.1667, 0.3716], ["C", 0.1667, 0.6667, 0.3581], ["C", 0.3333, 0.0, 0.3581], ["C", 0.1667, 0.1667, 0.3581], ["C", 0.3333, 0.5, 0.3581], ["C", 0.5, 0.8333, 0.3581], ["C", 0.5, 0.3333, 0.3581], ["C", 0.6667, 0.6667, 0.3581], ["C", 0.8333, 0.0, 0.3581], ["C", 0.6667, 0.1667, 0.3581], ["C", 0.8333, 0.5, 0.3581], ["C", 0.0, 0.8333, 0.3581], ["C", 0.0, 0.3333, 0.3581], ["H", 0.1667, 0.6667, 0.3351], ["H", 0.3333, 0.0, 0.3351], ["H", 0.1667, 0.1667, 0.3351], ["H", 0.3333, 0.5, 0.3351], ["H", 0.5, 0.8333, 0.3351], ["H", 0.5, 0.3333, 0.3351], ["H", 0.6667, 0.6667, 0.3351], ["H", 0.8333, 0.0, 0.3351], ["H", 0.6667, 0.1667, 0.3351], ["H", 0.8333, 0.5, 0.3351], ["H", 0.0, 0.8333, 0.3351], ["H", 0.0, 0.3333, 0.3351], ["Si", 0.0017, 0.5039, 0.0027], ["Si", 0.1703, 0.8395, 0.0035], ["Si", 0.0003, 0.0018, 0.9995], ["Si", 0.1652, 0.3309, 0.9997], ["Si", 0.3285, 0.6658, 0.9983], ["Si", 0.3401, 0.1668, 0.9969], ["Si", 0.5024, 0.4974, 0.0006], ["Si", 0.6659, 0.8304, 0.9983], ["Si", 0.5037, 0.0001, 0.0003], ["Si", 0.6728, 0.3346, 0.0004], ["Si", 0.8321, 0.6622, 0.9996], ["Si", 0.8355, 0.1668, 0.0003], ["C", 0.1696, 0.6698, 0.0152], ["C", 0.3389, 0.0048, 0.0137], ["C", 0.1717, 0.1663, 0.0123], ["C", 0.3334, 0.4997, 0.0116], ["C", 0.4995, 0.8301, 0.0122], ["C", 0.5025, 0.331, 0.0127], ["C", 0.6677, 0.6664, 0.0128], ["C", 0.8316, 0.9975, 0.0131], ["C", 0.6697, 0.1671, 0.0133], ["C", 0.8335, 0.5001, 0.0153], ["C", 0.9977, 0.8336, 0.0128], ["C", 0.0015, 0.3345, 0.014], ["Si", 0.1677, 0.6671, 0.0547], ["Si", 0.3349, 0.002, 0.054], ["Si", 0.1683, 0.1665, 0.0533], ["Si", 0.333, 0.5002, 0.0533], ["Si", 0.4996, 0.8322, 0.0533], ["Si", 0.5, 0.332, 0.0536], ["Si", 0.6672, 0.667, 0.0536], ["Si", 0.8324, 0.999, 0.0536], ["Si", 0.6675, 0.167, 0.0539], ["Si", 0.8328, 0.4999, 0.0547], ["Si", 0.9985, 0.8332, 0.0538], ["Si", 0.0, 0.3333, 0.0541], ["C", 0.1667, 0.5, 0.0674], ["C", 0.3333, 0.8333, 0.0674], ["C", 0.1667, 1.0, 0.0674], ["C", 0.3333, 0.3333, 0.0674], ["C", 0.5, 0.6667, 0.0674], ["C", 0.5, 0.1667, 0.0674], ["C", 0.6667, 0.5, 0.0674], ["C", 0.8333, 0.8333, 0.0674], ["C", 0.6667, 1.0, 0.0674], ["C", 0.8333, 0.3333, 0.0674], ["C", 0.0, 0.6667, 0.0674], ["C", 0.0, 0.1667, 0.0674], ["Si", 0.1667, 0.5, 0.108], ["Si", 0.3333, 0.8333, 0.108], ["Si", 0.1667, 1.0, 0.108], ["Si", 0.3333, 0.3333, 0.108], ["Si", 0.5, 0.6667, 0.108], ["Si", 0.5, 0.1667, 0.108], ["Si", 0.6667, 0.5, 0.108], ["Si", 0.8333, 0.8333, 0.108], ["Si", 0.6667, 1.0, 0.108], ["Si", 0.8333, 0.3333, 0.108], ["Si", 0.0, 0.6667, 0.108], ["Si", 0.0, 0.1667, 0.108], ["C", 0.1667, 0.6667, 0.1215], ["C", 0.3333, 0.0, 0.1215], ["C", 0.1667, 0.1667, 0.1215], ["C", 0.3333, 0.5, 0.1215], ["C", 0.5, 0.8333, 0.1215], ["C", 0.5, 0.3333, 0.1215], ["C", 0.6667, 0.6667, 0.1215], ["C", 0.8333, 0.0, 0.1215], ["C", 0.6667, 0.1667, 0.1215], ["C", 0.8333, 0.5, 0.1215], ["C", 0.0, 0.8333, 0.1215], ["C", 0.0, 0.3333, 0.1215], ["Si", 0.1667, 0.6667, 0.162], ["Si", 0.3333, 0.0, 0.162], ["Si", 0.1667, 0.1667, 0.162], ["Si", 0.3333, 0.5, 0.162], ["Si", 0.5, 0.8333, 0.162], ["Si", 0.5, 0.3333, 0.162], ["Si", 0.6667, 0.6667, 0.162], ["Si", 0.8333, 0.0, 0.162], ["Si", 0.6667, 0.1667, 0.162], ["Si", 0.8333, 0.5, 0.162], ["Si", 0.0, 0.8333, 0.162], ["Si", 0.0, 0.3333, 0.162], ["C", 1.0, 0.5, 0.1753], ["C", 0.1667, 0.8333, 0.1753], ["C", 0.0, 0.0, 0.1753], ["C", 0.1667, 0.3333, 0.1753], ["C", 0.3333, 0.6667, 0.1753], ["C", 0.3333, 0.1667, 0.1753], ["C", 0.5, 0.5, 0.1753], ["C", 0.6667, 0.8333, 0.1753], ["C", 0.5, 1.0, 0.1753], ["C", 0.6667, 0.3333, 0.1753], ["C", 0.8333, 0.6667, 0.1753], ["C", 0.8333, 0.1667, 0.1753], ["Si", 1.0, 0.5, 0.2159], ["Si", 0.1667, 0.8333, 0.2159], ["Si", 0.0, 0.0, 0.2159], ["Si", 0.1667, 0.3333, 0.2159], ["Si", 0.3333, 0.6667, 0.2159], ["Si", 0.3333, 0.1667, 0.2159], ["Si", 0.5, 0.5, 0.2159], ["Si", 0.6667, 0.8333, 0.2159], ["Si", 0.5, 1.0, 0.2159], ["Si", 0.6667, 0.3333, 0.2159], ["Si", 0.8333, 0.6667, 0.2159], ["Si", 0.8333, 0.1667, 0.2159], ["C", 0.1667, 0.6667, 0.2294], ["C", 0.3333, 0.0, 0.2294], ["C", 0.1667, 0.1667, 0.2294], ["C", 0.3333, 0.5, 0.2294], ["C", 0.5, 0.8333, 0.2294], ["C", 0.5, 0.3333, 0.2294], ["C", 0.6667, 0.6667, 0.2294], ["C", 0.8333, 0.0, 0.2294], ["C", 0.6667, 0.1667, 0.2294], ["C", 0.8333, 0.5, 0.2294], ["C", 0.0, 0.8333, 0.2294], ["C", 0.0, 0.3333, 0.2294], ["H", 0.1667, 0.6667, 0.2524], ["H", 0.3333, 0.0, 0.2524], ["H", 0.1667, 0.1667, 0.2524], ["H", 0.3333, 0.5, 0.2524], ["H", 0.5, 0.8333, 0.2524], ["H", 0.5, 0.3333, 0.2524], ["H", 0.6667, 0.6667, 0.2524], ["H", 0.8333, 0.0, 0.2524], ["H", 0.6667, 0.1667, 0.2524], ["H", 0.8333, 0.5, 0.2524], ["H", 0.0, 0.8333, 0.2524], ["H", 0.0, 0.3333, 0.2524], ["N", 0.2182, 0.3862, 0.7351], ["O", 0.3191, 0.3964, 0.6777], ["Si", 0.8381, 0.2182, 0.8449], ["Si", 0.2148, 0.0495, 0.7414], ["O", 0.6604, 0.8193, 0.9629], ["O", 0.9477, 0.6308, 0.7081], ["O", 0.504, 0.9563, 0.859], ["O", 0.5192, 0.0138, 0.9661], ["Si", 0.9041, 0.9805, 0.741], ["Si", 0.8976, 0.0452, 0.8936], ["O", 0.6746, 0.5078, 0.6675], ["O", 0.88, 0.54, 0.8218], ["O", 0.8418, 0.1132, 0.87], ["O", 0.3768, 0.2139, 0.8154], ["O", 0.8536, 0.8496, 0.8031], ["Si", 0.402, 0.9972, 0.8763], ["N", 0.001, 0.5348, 0.9667], ["O", 0.6384, 0.8595, 0.6214], ["Si", 0.5551, 0.9749, 0.8223], ["O", 0.9923, 0.1696, 0.9174], ["Si", 0.3168, 0.608, 0.9275], ["N", 0.5084, 0.3486, 0.9146], ["Si", 0.3144, 0.3077, 0.8309], ["O", 0.7618, 0.9202, 0.911], ["O", 0.3528, 0.48, 0.9249], ["O", 0.8483, 0.2031, 0.6245], ["Si", 0.9366, 0.3455, 0.6463], ["O", 0.8599, 0.8384, 0.7193], ["O", 0.2339, 0.1255, 0.9093], ["O", 0.0106, 0.4846, 0.6235], ["O", 0.7439, 0.5424, 0.8687], ["O", 0.496, 0.4897, 0.7224], ["O", 0.0086, 0.7316, 0.7815], ["Si", 0.6538, 0.6034, 0.6438], ["O", 0.9446, 0.1306, 0.7248], ["Si", 0.6989, 0.3437, 0.7545], ["O", 0.1948, 0.3261, 0.6231], ["Si", 0.2259, 0.0725, 0.688], ["Si", 0.0387, 0.5792, 0.9036], ["O", 0.9948, 0.9782, 0.8813], ["Si", 0.9981, 0.1673, 0.9515], ["O", 0.464, 0.0082, 0.6233], ["Si", 0.1809, 0.2924, 0.6581], ["O", 0.1635, 0.5347, 0.9093], ["O", 0.3466, 0.1762, 0.621], ["O", 0.5812, 0.3897, 0.765], ["Ga", 0.3073, 0.862, 0.6494], ["N", 0.8465, 0.3905, 0.6705], ["Ga", 0.7935, 0.1513, 0.7804], ["O", 0.5859, 0.8484, 0.8097], ["N", 0.6076, 0.6602, 0.773], ["O", 0.6663, 0.1834, 0.7606], ["Ga", 0.5599, 0.4317, 0.8769], ["O", 0.3121, 0.0233, 0.663], ["O", 0.9789, 0.3966, 0.7215], ["Si", 0.502, 0.483, 0.9323], ["Ga", 0.4743, 0.9322, 0.9323], ["Si", 0.3268, 0.3671, 0.7136], ["N", 0.3311, 0.0548, 0.7641], ["Si", 0.854, 0.4991, 0.8547], ["O", 0.9665, 0.8138, 0.6697], ["Si", 0.8842, 0.4541, 0.7063], ["O", 0.1215, 0.731, 0.9218], ["O", 0.1409, 0.3094, 0.9648], ["N", 0.8167, 0.6877, 0.6236], ["O", 0.5091, 0.4859, 0.9663], ["O", 0.7035, 0.3522, 0.9653], ["Si", 0.696, 0.8166, 0.7888], ["Si", 0.84, 0.4983, 0.9519], ["Si", 0.3194, 0.0549, 0.7987], ["N", 0.6349, 0.3052, 0.6249], ["O", 0.5254, 0.5113, 0.6206], ["Si", 0.977, 0.8255, 0.6364], ["O", 0.4449, 0.4334, 0.85], ["Si", 0.9678, 0.5711, 0.7918], ["O", 0.6321, 0.637, 0.92], ["O", 0.198, 0.2006, 0.8554], ["O", 0.0135, 0.5913, 0.8705], ["Si", 0.6851, 0.3655, 0.6596], ["O", 0.8751, 0.4893, 0.9183], ["N", 0.9906, 0.2719, 0.7744], ["O", 0.3597, 0.6759, 0.6224], ["O", 0.3579, 0.1668, 0.9608], ["O", 0.4168, 0.985, 0.812], ["N", 0.0462, 0.9933, 0.7599], ["O", 0.7237, 0.3821, 0.7202], ["O", 0.132, 0.8157, 0.6241], ["Si", 0.5584, 0.5203, 0.7543], ["N", 0.472, 0.7695, 0.9178], ["Si", 0.1451, 0.6924, 0.9547], ["O", 0.9984, 0.0235, 0.9645], ["Si", 0.9751, 0.7948, 0.7049], ["O", 0.1775, 0.8435, 0.9687], ["N", 0.7204, 0.1232, 0.8188], ["Si", 0.5054, 0.7608, 0.6441], ["O", 0.1025, 0.5395, 0.7969], ["O", 0.143, 0.1281, 0.6658], ["N", 0.1463, 0.9278, 0.7108], ["O", 0.8529, 0.4591, 0.7692], ["O", 0.0031, 0.9746, 0.6216], ["Si", 0.043, 0.3021, 0.7385], ["Si", 0.466, 0.158, 0.6401], ["O", 0.5869, 0.6897, 0.6609], ["Si", 0.09, 0.3789, 0.802], ["N", 0.2974, 0.1919, 0.715], ["Si", 0.6363, 0.7877, 0.9281], ["O", 0.4337, 0.8225, 0.6665], ["O", 0.2568, 0.9889, 0.8656], ["O", 0.8226, 0.6353, 0.9643], ["O", 0.24, 0.3767, 0.8105], ["N", 0.288, 0.662, 0.9613], ["O", 0.7922, 0.3268, 0.861], ["O", 0.8562, 0.168, 0.9652], ["N", 0.4416, 0.0564, 0.9101], ["O", 0.7675, 0.9557, 0.764], ["Si", 0.0122, 0.884, 0.7896], ["O", 0.1487, 0.9639, 0.8116], ["Si", 0.1685, 0.0735, 0.8771], ["Si", 0.3858, 0.1745, 0.9256], ["O", 0.9974, 0.3174, 0.8319], ["O", 0.54, 0.2229, 0.6715], ["O", 0.0476, 0.3198, 0.665]]}, "definitions": "The barrier for holes is the channel's valence edge less the insulator's, and that for electrons is the insulator's conduction edge less the channel's. By our own rule, the glass's valence edge passes over one filled level for every 20 anions, which in oxides usually puts it 0.2 to 0.7 eV under the highest, and with nitrogen can put it further. Its conduction edge passes over up to as many empty levels that are spread over fewer than ten atoms.", "run_times": ["r²SCAN and HSE06 on the channel's crystal (8 atoms): 8 s on 16 vCPUs (Intel Xeon).", "melt, quench and vibrations of the glass with PET-MAD, 6 runs (119 atoms): 2,761 to 3,071 s each on 4 vCPUs (AMD EPYC).", "r²SCAN relaxation of the glass in the DFT code, 5 runs (119 atoms): 201 to 391 s each on 16 vCPUs (Intel Xeon).", "levels of the glass in the DFT code, once with HSE06 and twice with dielectric-dependent PBE0, 5 runs (119 atoms): 186 to 902 s each on 16 vCPUs (AMD EPYC, Intel Xeon).", "r²SCAN relaxation of the glass in the DFT code, with no result: 1,004 s on 16 vCPUs (Intel Xeon).", "melt and quench of the insulator on the channel with PET-MAD, 10 runs (290 atoms): 776 to 1,703 s each on 16 vCPUs (AMD EPYC, Intel Xeon).", "r²SCAN relaxation of the stack in the DFT code, 10 runs (386 atoms): 188 to 549 s each on 16 vCPUs (Intel Xeon)."]}